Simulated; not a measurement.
{"formula": "FeGa", "space_group": "R-3m", "property": "lattice thermal conductivity", "of": {"temperature_K": 600}, "method": {"name": "the phonons' Boltzmann equation with three-phonon, four-phonon and isotope scattering but none by electrons or spins, and wave-like tunnelling between branches, on forces from r²SCAN", "program": "The DFT code, phono3py 4.13 and FourPhonon 1.3, with our own scripts for the force constants", "known_error": "In our test on six metals, against the lattice's part in published calculations that have the electrons' scattering, three came within 15% and three were about 2 to 4 times too high, and four carbides and nitrides that we checked for their high values were 4 to 9 times too high."}, "notes": ["The conductivity is a mean over directions, for the perfect lattice as it is at 0 K, whether or not that survives to this temperature.", "The force constants were fitted to the forces in 54 randomly displaced supercells, without the long-range forces of Born charges, which need a gap.", "The forces are those of the ferromagnetic state that was calculated, at 0 K. Heat that the spins carry is left out, and so is their scattering of phonons. That scattering would lower the lattice's part, above all where the spins are disordered.", "In r²SCAN the crystal has no gap, or one of under 0.1 eV. Heat that electrons carry, which is most of a good metal's, is left out, and so is their scattering of phonons. In our test, InAs, InSb and black phosphorus, whose calculated gaps are under 0.1 eV, came within 13% of their measured conductivities. Cu, TiC and θ-TaN came within 15% of the lattice's part in published calculations that have that scattering, but W was 4 times as high. Al was about 2 to 3.5 times as high as published even without it. TiN, HfN, TaC and NbC, which were checked for their high values, were 4 to 9 times as high as published lattice parts.", "The strongest bonds set the cubic forces' share, which says little of a loosely held atom.", "The carriers' medians are weighted by the heat that each mode carries, and that of the free path needn't be the product of the other two. These medians follow whichever modes still carry the heat, so more scattering can raise them.", "Branches are counted from the lowest at each wavevector.", "The phonons' mesh has 189 wavevectors, and a listed mode's share of the heat is that of all its equivalent wavevectors together. The modes nearest Γ also stand for the longer waves that the mesh misses, so their shares, and those of the lowest frequencies, depend on the mesh.", "Tunnelling between branches is in the conductivity, and is left out of the shares of the heat and of the medians.", "The grains' walls are taken to scatter every phonon. The values by axis within one grain have the bulk crystal's tunnelling.", "An element's sites are numbered in the order in which the structure lists them.", "The heat capacity and the diffusivity too are the vibrations' alone.", "The supercells' electrons are smeared by 0.2 eV, which weakens any anomaly that comes from the Fermi surface.", "Wavevectors q are in the reciprocal axes of the conventional cell.", "The remaining notes are on the crystal's structure and ground state.", "r²SCAN puts the magnetic metals Cr, Fe and Co too low in energy beside many of their compounds, so one that has been made can seem unstable, most of all where that element is among its competing phases.", "r²SCAN can give a metal moments that are too large, or that the real one lacks, and can choose the wrong order."], "caution": "Some of these results are doubtful; see the notes after them.", "values": {"conductivity_W_per_m_K": 1.5, "conductivity_by_axis_W_per_m_K": {"a": 1.4, "b": 1.4, "c": 1.7}, "isotopically_pure_conductivity_W_per_m_K": 1.5, "conductivity_in_100_nm_grains_W_per_m_K": 1.3, "conductivity_by_axis_within_one_100_nm_grain_W_per_m_K": {"a": 1.2, "b": 1.2, "c": 1.5}, "frequency_below_which_heat_is_carried_in_100_nm_grains_cm-1": {"50%": 54, "90%": 159}, "percent_of_heat_by_the_lowest_three_branches_in_100_nm_grains": 49, "lattice_thermal_diffusivity_mm2_per_s": 0.47, "isochoric_heat_capacity_MJ_per_m3_K": 3.07, "heat_carriers": {"median_free_path_nm": 14, "median_speed_km_per_s": 2.6, "median_lifetime_ps": 3.6, "percent_of_heat_capacity_that_carries_half_the_heat": 0.43}, "frequency_below_which_heat_is_carried_cm-1": {"50%": 51, "90%": 148}, "percent_of_heat_by_frequency_cm-1": {"0 to 40": 34, "40 to 60": 31, "60 to 80": 12, "80 to 100": 5, "100 to 120": 4, "120 to 140": 3, "140 to 160": 3, "160 to 180": 2, "180 to 200": 2, "over 200": 5}, "percent_of_heat_by_branch": {"1": 21, "2": 21, "3": 9, "4": 25, "5": 2, "6": 1, "7 to 78": 20}, "modes_that_carry_the_most_heat": [{"branch": 4, "at": "q = (1/3, 0, 0)", "equivalent_wavevectors": 6, "frequency_cm-1": 51, "speed_km_per_s": 4.7, "lifetime_ps": 5.3, "percent_of_heat": 9.6}, {"branch": 3, "at": "q = (0, 0, 1/7)", "equivalent_wavevectors": 2, "frequency_cm-1": 30, "speed_km_per_s": 4.8, "lifetime_ps": 15, "percent_of_heat": 5.2}, {"branch": 1, "at": "q = (1/3, 0, 0)", "equivalent_wavevectors": 6, "frequency_cm-1": 27, "speed_km_per_s": 2.6, "lifetime_ps": 8.7, "percent_of_heat": 4.8}, {"branch": 4, "at": "q = (1/3, 0, 1/7)", "equivalent_wavevectors": 6, "frequency_cm-1": 56, "speed_km_per_s": 4.4, "lifetime_ps": 3.7, "percent_of_heat": 4.7}, {"branch": 2, "at": "q = (1/3, 0, 0)", "equivalent_wavevectors": 6, "frequency_cm-1": 28, "speed_km_per_s": 2.7, "lifetime_ps": 7.5, "percent_of_heat": 4.6}, {"branch": 4, "at": "q = (0, 1/3, 1/7)", "equivalent_wavevectors": 6, "frequency_cm-1": 61, "speed_km_per_s": 4.5, "lifetime_ps": 3.3, "percent_of_heat": 4.5}, {"branch": 1, "at": "q = (1/3, 0, 1/7)", "equivalent_wavevectors": 6, "frequency_cm-1": 33, "speed_km_per_s": 2.7, "lifetime_ps": 7.2, "percent_of_heat": 3.5}, {"branch": 2, "at": "q = (0, 1/3, 1/7)", "equivalent_wavevectors": 6, "frequency_cm-1": 29, "speed_km_per_s": 2.3, "lifetime_ps": 7.9, "percent_of_heat": 2.9}], "heat_capacity_weighted_anharmonic_linewidth_percent_of_frequency": 4.5, "cubic_forces_at_classical_thermal_displacements_percent_of_harmonic": 25, "four_phonon_percent_of_heat_carrying_phonons_scattering": 12, "tunnelling_percent_of_conductivity": 34}, "structure": {"cell": {"a": 12.464, "c": 7.7}, "sites": [["Fe", "3a", 0, 0, 0], ["Fe", "18h", 0.0731, 0.9269, 0.251], ["Fe", "18h", 0.1153, 0.8847, 0.5819], ["Ga", "3b", 0, 0, 0.5], ["Ga", "18f", 0.3873, 0, 0], ["Ga", "18h", 0.1163, 0.8837, 0.9256]], "relaxed_in": "r²SCAN", "starting_structure": "a measured one from the Crystallography Open Database"}, "ground_state": {"method": "r²SCAN", "program": "dft", "energy_above_hull_meV_per_atom": 12, "magnetic_order": "ferromagnetic"}, "notes_on_the_results": {"notes": ["The conductivity would be 9% higher without four-phonon scattering, and unchanged in the relaxation-time approximation.", "Our own correction for the longest sound waves, which phono3py's mesh samples poorly, gives 12% of the conductivity.", "Tunnelling isn't calculated again for the mean values without four-phonon scattering, with one isotope of each element and in grains, but is held at 0.50 W/(m K).", "By the fitted force constants, the lowest optical mode at Γ is 41 cm⁻¹, moving the atoms mostly perpendicular to c, with 96% of its kinetic energy on Ga (93% on Ga3); and the lowest mode of the waves that double the cell, at q = (1/2, 0, 1/2), is 52 cm⁻¹, moving the atoms mostly perpendicular to c, with 92% of its kinetic energy on Ga (88% on Ga3).", "At 600 K its phonons are strongly damped. Heat then also shifts their frequencies, which is left out, and can change the value by a third or more.", "A separate calculation of its harmonic spectrum, by frozen waves, found no imaginary mode at its own wavevectors."]}, "run_times": {"this_property": ["Drawing of randomly displaced supercells: 2 s on 4 vCPUs (AMD EPYC).", "r²SCAN single point, 57 runs (spin-polarised): from 92 s (104 atoms, 2×2×2 k-mesh) to 12 min (130 atoms, 36 k-points) on 16 vCPUs, summing to 4.2 h.", "r²SCAN single point (130 atoms, 36 k-points, spin-polarised): 6.2 min on 32 vCPUs (AMD EPYC).", "phono3py and FourPhonon, phonon Boltzmann transport with three-phonon scattering and randomly sampled four-phonon processes, after a fit of force constants to given forces (26 atoms, 189 three-phonon q-points): 3.0 min on 16 vCPUs (AMD EPYC).", "Together these used 72 vCPU-hours."]}}